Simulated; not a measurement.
{"formula": "Th7Co3", "space_group": "P6_3mc", "property": "optical response and colour of a metal", "method": {"name": "r²SCAN", "program": "dft", "known_error": "In our tests on 21 metals, its reflectance near 633 nm missed the measured one by 4 percentage points in the median, but by 19 to 28 in copper, TiN and AuAl₂, and in an earlier test by 38 in VN."}, "notes": ["The spectrum is that of independent particles, without local fields or spin–orbit coupling. The free electrons' damping isn't calculated, but taken as 0.1 eV. The transitions between bands are smeared by 0.1 eV, and their lifetimes, which would smooth peaks and dips, are left out.", "A reflectance is a flat surface's at normal incidence, and the colour is that of its mirror reflection in daylight. They and ε are means over polarisations. The film is free-standing and has that mean ε, and the sunlight is AM1.5G. The sphere is far smaller than the wavelength, and a value for a range is a mean over photon energy.", "The lowest plasmon is taken as the first energy at which ε₁ rises through zero with an ε₂ under 2, or under 5 if that zero is sharp. The strongest peak of energy loss can lie far higher. Over 8 eV ε₁ often grazes zero, so the plasmon can be many eV wide, and another zero could have counted. Its energy hasn't been tested against measurement."], "structure": {"cell": {"a": 9.696, "c": 6.206}, "sites": [["Th", "2b", "1/3", "2/3", 0], ["Th", "6c", 0.1254, 0.8746, 0.2031], ["Th", "6c", 0.4557, 0.5443, 0.5056], ["Co", "6c", 0.184, 0.816, 0.7481]], "relaxed_in": "r²SCAN", "starting_structure": "a measured one from the Crystallography Open Database"}, "values": {"unscreened_plasma_energy_of_free_electrons_eV": 2.01, "least_unscreened_plasma_energy_over_polarisations_eV": 1.88, "polarisation_of_plasmon_and_onset": "none, as they are those of the mean ε", "lowest_plasmon_eV": 13.09, "interband_onset_eV": null, "reflectance_percent": {"450 nm": 65, "550 nm": 67, "633 nm": 70, "650 nm": 71}, "permittivity_at_633_nm": {"ε1": -15, "ε2": 29}, "interband_ε2": {"0.5 eV": 176, "0.75 eV": 112, "1 eV": 77, "1.25 eV": 58, "1.5 eV": 46, "2 eV": 28, "3 eV": 17, "5 eV": 7.1}, "plasmonic_quality_−ε1/ε2_at_633_nm": 0.51, "colour_CIELAB": {"L*": 86, "a*": 1, "b*": 2, "C*": 2}, "sunlight_absorbed_by_an_opaque_piece_percent": 28, "daylight_through_a_10_nm_film_percent": 15, "width_of_hyperbolic_range_eV": 0.0, "absorption_of_a_small_sphere_in_water_um2_per_um3": {"400 to 700 nm": 11, "700 to 1350 nm": 2.6}, "mean_interband_ε2_from_800_to_2500_nm": 86}, "ground_state": {"method": "r²SCAN", "program": "dft", "energy_above_hull_meV_per_atom": 0, "magnetic_order": "none"}, "notes_on_the_results": {"notes": ["The free electrons' plasma energy is 2.01 eV (2.1 across c and 1.9 along c). With the transitions between bands, the lowest plasmon lies at 13.09 eV, where the mean ε₁ rises through zero and ε₂, with the free electrons' part, is 0.72.", "The mean ε₂ of the transitions between bands is already over 1 at 0.3 eV, the lowest energy that is looked at, so no onset is given. A clear window, in which it stays under 1 just above the plasmon, is looked for only where the plasmon lies under 5 eV.", "At 633 nm, depending on the polarisation, it reflects 71% across c and 67% along c, a contrast of 4 points.", "The absorption of a small sphere of it in water has no strong, clear peak between 0.5 and 5 eV, but rises to 68 μm² per μm³ by 5 eV. The sphere's plasmon needs ε₁ near −3.5 and a small ε₂.", "From 0.3 eV, the lowest energy that is looked at, to 0.73 eV, ε₁ is negative for one polarisation and positive for another. But to count as hyperbolic it has to be larger in size than ε₂ in both, and no such range is 0.05 eV wide. Within that stretch it comes nearest at 0.60 eV, where ε is −41 + 162i across c and 12 + 116i along c."]}, "run_times": {"this_property": ["r²SCAN single point with independent-particle optics (20 atoms, 175 k-points, 474 bands, k·p interpolation between the k-points): 8.5 min on 4 vCPUs (AMD EPYC)."]}}